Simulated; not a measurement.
{"formula": "MgSnSb2", "space_group": "I-42d", "property": "point defect", "of": {"defect": "interstitial Sb"}, "method": {"name": "r²SCAN+rVV10 supercell at one k-point, searched from several starting structures in PBEsol, corrected for its size, and set against HSE06's band edges", "program": "VASP 6.6.1, with our DFT code for the band edges and the permittivity, and pydefect 0.10.1 for the correction", "known_error": "This sort of defect wasn't checked systematically, but donors' levels deeper than 0.1 eV were 0.4 eV from measured ones on average, and anion vacancies' 0.6 eV; formation energies were 0.5 eV off for Schottky and Frenkel pairs, nearly all in halides, and a like calculation of neutral oxygen vacancies was 0.8 eV off."}, "notes": ["Charges from +3 to −3 were calculated, in a supercell of 48 atoms whose images lie 12.2 Å apart. There, at one mean-value k-point, away from Γ, VASP relaxed 24 defect structures with PBEsol, and then, with r²SCAN+rVV10, the best at each charge that the defect held. A relaxation stops, often at its first step in the second functional, once it is predicted to gain under 4 meV more in the first or 8 meV in the second, and that gain is counted. One that runs out of steps may have up to 50 meV left. The size correction (after Kumagai and Oba) uses a static permittivity of 13.3 to 14.1 by axis.", "Each charge's spin was chosen at a k-point that splits degenerate levels, and in PBEsol unless another came close there, so a higher one may be the true one. Only its likeliest places were calculated, so a lower one may have been missed. Only the nearest neighbours are listed, so longer bonds may be left out.", "The remaining notes are on the crystal's structure and ground state.", "Without spin–orbit coupling, a narrow gap in r²SCAN+rVV10 of a compound of Sb, Te, Hg or Tl can be too wide as well as too narrow.", "With spin–orbit coupling a gap in r²SCAN+rVV10 is usually too narrow, so it needn't be nearer the real one than the gap without."], "caution": "Some of these results are doubtful; see the notes after them.", "structure": {"cell": {"a": 6.538, "c": 12.842}, "sites": [["Mg", "4a", 0, 0, 0], ["Sn", "4b", 0, 0, 0.5], ["Sb", "8d", 0.249, 0.25, 0.125]], "relaxed_in": "r²SCAN+rVV10", "starting_structure": "a calculated one, made by putting other elements into a structure from the Materials Project or the Crystallography Open Database and relaxing it with the learned potential PET-OMat"}, "values": {"stable_charges": null, "transition_levels": null, "formation_energy_with_fermi_level_at_valence_band_top_eV": null, "formation_energy_with_fermi_level_in_mid_gap_eV": null}, "ground_state": {"method": "r²SCAN+rVV10", "program": "our DFT code", "energy_above_hull_meV_per_atom": 22, "magnetic_order": "none"}, "notes_on_the_results": {"notes": ["The band edges are HSE06's, by our DFT code, 1.0 eV apart. Aligned by the mean electrostatic potential, HSE06's valence-band top lies 0.16 eV below r²SCAN+rVV10's, and its conduction-band bottom 0.08 eV above r²SCAN+rVV10's, whose gap is 0.78 eV with the supercell's settings. These values leave out spin–orbit coupling, which narrows the ground state's gap by 0.18 eV. Unless it is said below, a deep level stays put while those edges move, so its depth changes by that edge's shift.", "The defect's levels aren't settled, since at a charge of −2 the whole cell rearranged. Started from the same rearrangement, the perfect supercell gains nothing that matters in PBEsol, so the rearrangement is the defect's own, and reaches too far for this cell.", "The study goes on without counting those runs of the defect, so none of the numbers below is settled. As the Fermi level rises through the gap, the defect's charge goes from +1 to 0, then −1. (+1/0) lies 0.28 eV above the valence-band top and 0.74 eV below the conduction-band bottom. (0/−1) lies 0.61 eV above the valence-band top and 0.41 eV below the conduction-band bottom.", "At a charge of −1, it has 1 Sn at 2.73 Å, 2 Sb at 2.78 to 3.30 Å and 2 Mg at 2.84 to 3.26 Å, and one Sb atom has moved 1.2 Å away from it. At a charge of 0, with one unpaired electron and 50% of the atoms' spin on one Sb, it has 1 Sn at 2.76 Å, 2 Sb at 2.77 to 3.30 Å and 1 Mg at 3.05 Å, and one Sb atom has moved 1.1 Å away from it. At a charge of +1, it has 2 Mg at 2.92 to 3.09 Å, 6 Sb at 2.98 to 3.45 Å and 2 Sn at 3.38 to 3.41 Å, and 2 Sn atoms have moved 0.6 to 0.8 Å away from it.", "Formation energy, not settled: 2.11 eV with the Fermi level in mid-gap (1.83 eV at the valence-band top and 1.70 eV at the conduction-band bottom), under the conditions of growth that favour the defect most, with a chemical potential, counted from the element at 0 K, of 0.00 eV for Sb, in equilibrium with elemental Sb. These energies put the crystal 22 meV per atom above its competing phases of other formulas, which is within the functional's error, so it is taken as level with them, which narrows the chemical potentials' range or fixes them.", "At a charge of −1 the defect can capture a hole from the valence-band top, which frees 0.61 eV. Its luminescence isn't settled, since its levels aren't, so these numbers are only for information. The atoms then move, by 5.9 amu^½ Å in mass-weighted distance, and give 0.18 eV to phonons, so the emission peaks at 0.43 eV. By the forces that set off that motion, the phonons' mean energy is 14 meV, and so the Huang–Rhys factor is 13. That makes the band 0.12 eV wide at half its height in the cold, and 0.23 eV at 300 K. The two states' parabolas cross 0.26 eV up, which is the classical barrier to capture without light. Any error in HSE06's gap passes into these energies.", "At a charge of −2 and −3 at least one starting structure didn't settle, or rearranged the whole cell, and is left out.", "These further numbers aren't settled. Another state at a charge of −2 isn't counted, since the whole cell rearranged. If it is counted, then by r²SCAN+rVV10's own states, at +3, +2, +1, 0, −1, −2 and −3, the uncounted state at a charge of −2 misses being stable by 0.33 eV."]}, "run_times": {"this_property": ["Our DFT code, r²SCAN single point, 2 runs (8 atoms): 6 s (32 k-points) and 10 s (147 k-points) on 4 vCPUs.", "Our DFT code, r²SCAN single point with band energies, 3 runs (8 atoms, 75 k-points): from 5 s (bands at 4 k-points) to 23 s (bands at 61 k-points) on 4 vCPUs, summing to 37 s.", "Our DFT code, HSE06 single point with band energies (8 atoms, 75 k-points, bands at 2 k-points): 45 s on 16 vCPUs (AMD EPYC).", "Our DFT code, r²SCAN DFPT Γ-point phonons, permittivity and Born charges with their ground state (8 atoms, 75 k-points, further k-points of its own for the field's response): 1.9 min on 4 vCPUs (AMD EPYC 9R45).", "pydefect, finite-size charge corrections, 30 runs: 2 to 3 s each on 4 vCPUs (AMD EPYC), summing to 75 s.", "Its runs, timed or not, include those on the perfect crystal, and any on an element, but not those behind its hull of competing phases."]}}